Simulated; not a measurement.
{"formula": "Y4Sb3Te", "space_group": "Pmmm", "property": "electron–phonon coupling and superconductivity", "method": {"name": "Harmonic phonons and their coupling to the electrons by linear response in PBEsol, with spin–orbit coupling, and then the isotropic Eliashberg equations, with an assumed μ* of 0.13, the conventional value (arXiv:cond-mat/9604124), which we take at the phonons' root mean square energy", "program": "dft", "known_error": "In our tests on 11 heavy superconductors it gave 0.4 to 3.4 times the measured transition temperatures, and typically 0.8 times."}, "notes": ["The mesh of phonons stands for a supercell 12 Å wide. The electrons' smearing of 0.4 eV, with which the phonons were calculated, can hide a weak charge-density wave. For the sums over the Fermi surface, the phonons and their coupling were interpolated onto a much denser mesh.", "A transition temperature of zero means that none was found down to 0.1 K.", "It's in PBEsol since we don't run r²SCAN's linear response with spin–orbit coupling."], "caution": "Some of these results are doubtful; see the notes after them.", "values": {"electron_phonon_coupling_lambda": 0.19, "lambda_by_the_element_that_moves": {"Y": 0.1, "Sb": 0.07, "Te": 0.02}, "three_lowest_branches_share_of_lambda_percent": 13, "most_strongly_coupled_share_of_the_zone_that_gives_half_of_lambda_percent": 38, "superconducting_temperature_K": 0.0, "superconducting_temperature_at_other_mu_star_K": {"0.10": 0, "0.16": 0}, "superconducting_temperature_anisotropic_K": 0.0, "sommerfeld_coefficient_with_phonon_enhancement_mJ_per_K2_per_mol_of_formula_units": 5.8, "states_of_both_spins_at_fermi_level_per_eV_per_atom": 0.26, "plasma_energy_eV": 3.6, "root_mean_square_fermi_speed_1e6_m_per_s": 0.73, "coupling_weighted_logarithmic_mean_phonon_energy_meV": 14, "coupling_weighted_root_mean_square_phonon_energy_meV": 16, "lambda_times_mean_square_phonon_energy_meV2": 51, "phonon_energy_below_which_half_of_lambda_lies_meV": 18, "highest_phonon_energy_meV": 22}, "structure": {"cell": {"a": 4.365, "b": 6.171, "c": 8.731}, "sites": [["Y", "1a", 0, 0, 0], ["Y", "1c", 0, 0, 0.5], ["Y", "2t", 0.5, 0.5, 0.2419], ["Sb", "1e", 0, 0.5, 0], ["Sb", "2s", 0.5, 0, 0.2518], ["Te", "1g", 0, 0.5, 0.5]], "relaxed_in": "r²SCAN+rVV10", "starting_structure": "a calculated one from the Alexandria database"}, "ground_state": {"method": "r²SCAN+rVV10", "program": "dft", "energy_above_hull_meV_per_atom": 2, "magnetic_order": "none"}, "notes_on_the_results": {"notes": ["The values aren't for the structure given, but for the one to which it relaxes again in PBEsol without dispersion forces or spin–orbit coupling, where its volume is 3.0% smaller.", "With an eighth of the points on the mesh for the Fermi surface, λ comes out within 1%. The full mesh's density of states is within 3% of the converged one. The phonons' own mesh wasn't refined. At q = (0, 0, 0.5), q = (0, 0.5, 0.5), q = (0.5, 0, 0.5) and q = (0.5, 0.5, 0.5) in the reciprocal axes of the cell that is given, where a distortion would double the primitive cell, the phonons are merely interpolated, so an instability there could be missed."]}, "run_times": {"this_property": ["PBEsol single point, 2 runs (8 atoms): 9 s (54 k-points) and 22 s (384 k-points) on 4 vCPUs (Intel Xeon).", "PBEsol relaxation (8 atoms, 180 k-points, 5 steps): 19 s on 4 vCPUs (Intel Xeon).", "PBEsol+SOC DFPT electron–phonon coupling with its ground state, Boltzmann resistivity and Eliashberg equations (8 atoms, 216 k-points, 8-point q-mesh, 4,096-point fine k- and q-mesh): 2.9 h on 60 vCPUs (Intel Xeon).", "Together these used 171 vCPU-hours."]}}